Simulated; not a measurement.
{"formula": "MnPd15Sn4", "space_group": "P4/mmm", "property": "plasma frequency and Fermi velocity", "method": {"name": "r²SCAN", "program": "The DFT code and BoltzTraP2 26.3.1", "known_error": "In our tests on 28 metals, its plasma frequencies missed the measured ones by 13% in the median and were mostly too high, most of all in the magnets Fe and FeSn, at 1.7 and 2.6 times the measured."}, "notes": ["BoltzTraP2 interpolated the bands from 1143 irreducible k-points. The sums over the Fermi surface are at 300 K, without spin–orbit coupling. The plasma frequency is Drude's, unscreened. All electrons are taken to have one mean free path λ, which isn't calculated. Correlations that make electrons heavier are left out.", "These are the figures of the magnetic order that is given, and can change much with that order.", "The remaining notes are on the crystal's structure and ground state.", "r²SCAN can give a metal moments that are too large, or that the real one lacks, and can choose the wrong order."], "caution": "The crystal's structure or ground state is in some doubt; see the notes after the results.", "structure": {"cell": {"a": 3.994, "c": 19.81}, "sites": [["Mn", "1a", 0, 0, 0], ["Pd", "1c", 0.5, 0.5, 0], ["Pd", "2e", 0, 0.5, 0.5], ["Pd", "2h", 0.5, 0.5, 0.1975], ["Pd", "2h", 0.5, 0.5, 0.3989], ["Pd", "4i", 0, 0.5, 0.0964], ["Pd", "4i", 0, 0.5, 0.2976], ["Sn", "2g", 0, 0, 0.1956], ["Sn", "2g", 0, 0, 0.3986]], "relaxed_in": "r²SCAN", "starting_structure": "a calculated one from the Alexandria database"}, "values": {"plasma_frequency_eV": 2.48, "rms_fermi_velocity_1e5_m_per_s": 3.02, "resistivity_times_mean_free_path_1e-16_ohm_m2": 28.2, "lowest_plasma_frequency_eV": 1.9, "highest_plasma_frequency_eV": 2.73, "resistivity_times_mean_free_path_along_best_axis_1e-16_ohm_m2": 23.5, "resistivity_times_mean_free_path_along_worst_axis_1e-16_ohm_m2": 47.3, "spin_polarisation_of_current_percent": 10}, "ground_state": {"method": "r²SCAN", "program": "dft", "energy_above_hull_meV_per_atom": 9, "magnetic_order": "ferromagnetic", "kind_of_order_is_decided_in_this_method": false}, "notes_on_the_results": {"notes": ["The plasma frequency is 2.73 eV in the ab plane and 1.90 along c, with a root mean square of 2.48.", "The resistivity times λ is 23.5 × 10⁻¹⁶ Ω m² in the ab plane and 47.3 along c, with a harmonic mean of 28.2.", "The mean plasma frequency is 1.85 eV for the majority spin and 1.66 eV for the minority spin, which add in squares. In these sums the two spins have 0.18 and 0.23 states per eV and atom, with root-mean-square velocities of 3.38 and 2.70 × 10⁵ m/s. With one relaxation time, the current's spin polarisation is 10%, in favour of the majority spin.", "The remaining notes are on the crystal's structure and ground state.", "The magnetic order is undecided, since the lowest states are too close to rank with confidence."]}, "run_times": {"this_property": ["r²SCAN single point with band energies, 18 runs (20 atoms, 676 k-points, spin-polarised): from 42 s (bands at 40 k-points) to 4.0 min (bands at 229 k-points) on 16 vCPUs, summing to 36 min.", "BoltzTraP2, band interpolation and Boltzmann transport, 5 runs (20 atoms): from 5 s (32 bands, 40 irreducible k-points) to 16 s (32 bands, 1,143 irreducible k-points) on 4 vCPUs (Intel Xeon), summing to 41 s.", "Together these used 9.5 vCPU-hours."]}}